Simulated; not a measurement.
{"step": "H2O* + I* → HI* + OH*", "face": "tetragonal MoSi₂(110)", "about": "Part of a network of reactions for the thermal atomic layer deposition of MoSi2 on itself. The slab was cut from the crystal at rev-vdW-DF2's lattice (a = 3.215, c = 7.867 Å), and is 6.8 Å thick, with its lowest 50% of atoms held and Mo and Si outermost. In rev-vdW-DF2 its surface energy is 8% above that of the lowest face that was tried, (112), at chemical potentials midway between those of the film's equilibria with its two neighbouring solids. In rev-vdW-DF2's tests of this slab with Cl, CO and an adatom, a finer k-mesh than the energies' moved an energy of adsorption by up to 0.005 eV (0.2%), a wider cell (where the site was the same) by 0.007 eV (0.3%), and more held layers by 0.04 eV (2.1%), where the percentages are of those energies' mean size. The film is taken to be this form of the crystal, though it may grow in another, or be amorphous.", "method": "Plane-wave PAW DFT in our DFT code. rev-vdW-DF2 made the structures and vibrations, from starts that learned potentials proposed, and r²SCAN+rVV10, optB88-vdW and RPBE are single points on those structures. optB88-vdW is close kin to rev-vdW-DF2, so their agreement shows little, and RPBE has no dispersion, so it binds large fragments too weakly. A star marks what is adsorbed. Each fragment is alone in its cell on a clean face, where a film that grows is crowded and rough. Energies are electronic, with no zero-point energy unless they say so. The slab is Mo28Si56, with its lowest 42 atoms held, in a cell of 1.25 nm² by 22.5 Å, with a dipole correction. Its k-mesh is 2×2 shifted for structures and 3×3 for energies, which are extrapolated from a Gaussian smearing of 0.2 eV. Each energy had a search for lower electronic states. rev-vdW-DF2's also tested for a magnet, and the other methods have spin only where it found one. Wavenumbers are with the slab held still, so by the reduced mass the stretch of a bond to one of its atoms is too low, by up to about half where that atom is much the lighter. Reactants and products are each at their lowest found, and apart, from runs that aren't among those timed here. Atoms count as bonded within 1.22 times the sum of their covalent radii plus 0.1 Å, and hollows of different stacking aren't told apart.", "search": "The learned potential PET-MAD began 18 scans and 40 guesses with the bonds half made, and refined the lowest, which it also tried at 24 other places. Another learned potential climbed from 32 copies of the lowest tops. DFT tried 3 of the lowest paths, and a lower one may exist. Moves between sites and conformers are taken to be faster than the step. One calculator jumped between all these structures, which is the likely cause of any warning on its trajectory's energy.", "known_errors": ["Against 15 barriers of small molecules on Ru, Rh, Ir and NiAl, derived from measurements (three are those of functionals that match molecular beams, one of them RPBE), the mean absolute error was 0.41 eV (46% of the mean size) in rev-vdW-DF2, 0.50 (55%) in r²SCAN+rVV10, 0.35 (39%) in optB88-vdW and 0.16 (18%) in RPBE. On average rev-vdW-DF2 put the 7 from the gas 0.56 eV (77%) too low, the 5 splittings on the surface 0.29 eV (31%) too low and the 3 recombinations 0.28 eV (22%) too high. In rev-vdW-DF2, 29 differences between them of over 0.2 eV (0.87 on average) were 58% off, and 86% had the right sign. So rev-vdW-DF2 missed our pass mark (0.2 eV and 25%, with differences under 50% off and 85% right in sign). RPBE met it. Trends between faces are barely tested. No measured case had a halogen, a precursor or a large ligand, or was on Mo or a silicide.", "A random 162 steps were searched again on PET-MAD alone, about three times as hard and from another seed. In rev-vdW-DF2 its top was over 0.1 eV lower (about 14% of a typical barrier) in 24, and that much higher in 11. Only 10 of the lower ones were converged saddles that lead to the products, and those were at most 0.5 eV lower.", "As a test of the program alone, VASP made r²SCAN+rVV10 single points on the same structures for 1099 steps of smaller fragments without spin. Its barriers differed from our DFT code's by a mean 0.004 eV (0.6% of their mean size), and by at most 0.03."], "outcome": "The top is a saddle that was converged on DFT's forces, with a negative curvature along its mode. DFT relaxations from its two sides gave the structures before and after it. Those could stop at 0.05 eV/Å, so either may be a shelf and no true minimum.", "top_above_the_reactants_eV": {"rev-vdW-DF2": 0.87, "r²SCAN+rVV10": 0.93, "optB88-vdW": 0.89, "RPBE": 1.05, "range": "0.18 eV, 19% of their mean size (0.06 eV without RPBE)"}, "reaction_energy_eV": {"rev-vdW-DF2": 0.81, "r²SCAN+rVV10": 0.88, "optB88-vdW": 0.82, "RPBE": 0.95, "range": "0.14 eV, 16% of their mean size (0.07 eV without RPBE)", "signs": "agree"}, "rates": {"about": "By transition-state theory, at kT/h over the highest in free energy of the top and the two sides, with no tunnelling, diffusion or count of equivalent paths. Where two fragments meet, a constant is per site, and is to be multiplied by both coverages. The adsorbate's atoms vibrate harmonically on a rigid slab, with imaginary modes and those under 50 cm⁻¹ raised to that, which understates the entropy of what is loosely bound.", "°C": [200, 300, 400], "forward": {"rev-vdW-DF2_zero_point_change_to_the_top_eV": -0.13, "rev-vdW-DF2_prefactor_over_the_top_at_300_°C_per_s": "2.4e+11", "log10_rate_constant_per_s": {"rev-vdW-DF2": [3.5, 4.9, 5.8], "r²SCAN+rVV10": [2.9, 4.3, 5.4], "optB88-vdW": [3.3, 4.7, 5.7], "RPBE": [1.6, 3.3, 4.5], "range": [1.9, 1.6, 1.3], "range_without_RPBE": [0.6, 0.6, 0.4]}}, "backward": {"rev-vdW-DF2_zero_point_change_to_the_top_eV": -0.01, "rev-vdW-DF2_prefactor_over_the_top_at_300_°C_per_s": "1.6e+12", "log10_rate_constant_per_s": {"rev-vdW-DF2": [11.7, 11.8, 11.9], "r²SCAN+rVV10": [11.8, 11.8, 11.9], "optB88-vdW": [11.6, 11.7, 11.8], "RPBE": [11.3, 11.4, 11.5], "range": [0.5, 0.4, 0.4], "range_without_RPBE": [0.2, 0.1, 0.1]}}}, "in_rev-vdW-DF2": {"apart": {"H2O*": "O to 1 Mo", "I*": "I to 1 Mo", "HI*": "I to 1 Mo", "OH*": "O to 1 Mo and 1 Si"}, "along_the_path": {"before": {"eV_against_the_top_on_the_structures_mesh": -0.56, "parting_O1–H2_Å": 1.01, "forming_H2–I4_Å": 2.33, "bonded": "O to 1 Si; I to 1 Mo"}, "top": {"eV_against_the_top_on_the_structures_mesh": 0.0, "parting_O1–H2_Å": 1.68, "forming_H2–I4_Å": 1.71, "bonded": "O to 1 Mo and 1 Si; I to 1 Mo"}, "after": {"eV_against_the_top_on_the_structures_mesh": -0.02, "parting_O1–H2_Å": 2.47, "forming_H2–I4_Å": 1.66, "bonded": "O to 1 Mo and 1 Si; I to 1 Mo"}}, "at_the_top": {"bonds_to_the_slab_Å": {"O1–Si(s)": [1.85], "O1–Mo(s)": [2.46], "I4–Mo(s)": [2.9]}, "own_bonds_Å": {"O1–H3": 0.98, "H2–I4": 1.71}, "bader_charge_e": -0.7, "bader_charges_e": {"O1": -1.3, "H2": 0.13, "H3": 0.54, "I4": -0.07}, "work_function_eV": {"clean": 4.45, "with_it": 4.17}, "d_band_centre_of_the_bonded_atoms_when_clean_eV": -0.11, "largest_move_of_a_slab_atom_Å": 0.15, "wavenumbers_cm-1": "116i 35 86 91 213 369 502 542 713 840 1557 3466", "structure_Å": "O1 0.00 0.00 1.66; H2 -0.26 1.32 2.65; H3 0.71 -0.55 2.07; I4 -0.34 3.02 2.83; Si(s) 0.65 0.71 0.09; Mo(s) -1.10 -1.37 -0.05; Mo(s) -0.28 3.11 -0.07"}}, "run_times": ["a search for a fragment's poses with the learned potential PET-MAD (87 atoms): 142 s on 16 vCPUs (Intel Xeon).", "a search for a step's saddles with the learned potential PET-MAD (88 atoms): 2,037 s on 16 vCPUs (AMD EPYC).", "rev-vdW-DF2 search for a saddle and its ends in our DFT code, with the learned potential PET-MAD choosing the steps, 2 runs (88 atoms): 235 to 2,873 s each on 16 vCPUs (AMD EPYC, Intel Xeon).", "rev-vdW-DF2 relaxation of a slab in our DFT code (84 atoms): 23 s on 16 vCPUs (AMD EPYC).", "rev-vdW-DF2 single point on a slab in our DFT code, with a search for lower electronic states, 3 runs (84 to 88 atoms): 35 to 366 s each on 16 vCPUs (AMD EPYC, Intel Xeon).", "r²SCAN+rVV10 single point on a slab in our DFT code, with a search for lower electronic states, 2 runs (84 to 88 atoms): 172 to 251 s each on 16 vCPUs (Intel Xeon).", "optB88-vdW single point on a slab in our DFT code, with a search for lower electronic states, 2 runs (84 to 88 atoms): 48 to 63 s each on 16 vCPUs (AMD EPYC, Intel Xeon).", "RPBE single point on a slab in our DFT code, with a search for lower electronic states, 2 runs (84 to 88 atoms): 32 to 101 s each on 16 vCPUs (AMD EPYC, Intel Xeon).", "searches for saddles and their ends with a learned potential, and not DFT (88 atoms): 25 s on one shared H100.", "rev-vdW-DF2 force constants of an adsorbate by finite differences in our DFT code (88 atoms): 367 s on 16 vCPUs (AMD EPYC)."]}